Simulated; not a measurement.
{"formula": "Rb4YNp3S8", "space_group": "R-3m", "property": "Bader charges", "method": {"name": "r²SCAN+rVV10, with Bader's analysis of the density", "program": "our DFT code", "known_error": "In our tests on over 100 crystals, our DFT code's and VASP's mean charges of an element differed by 0.01 e in the median, and by about 0.3 e at most, in perchlorates, where our DFT code's match a calculation with all the electrons."}, "notes": ["A Bader charge is not an oxidation state: in a salt it's usually smaller, and in an alloy it also counts how the atoms share the space.", "Our own script averages the atoms' charges, and gives any maximum of the density on a bond between two like atoms of a non-metal or metalloid to those atoms.", "The values leave out spin–orbit coupling.", "The remaining notes are on the crystal's structure and ground state.", "A partly filled 5f shell has several states in r²SCAN, and a calculation can end in one that is up to 0.1 eV per atom above the lowest, with another gap and another ranking of the magnetic orders.", "The ground state's moments on neptunium are the spins alone, without the orbital moments that spin–orbit coupling brings. The real moments on neptunium, and their order, may be quite different, or they may vanish.", "r²SCAN puts the filled 5f levels of neptunium too high and the empty ones too low, so the real gap may be much wider than r²SCAN's.", "The ground state's two gaps alone don't show whether spin–orbit coupling has inverted the bands.", "With spin–orbit coupling a gap in r²SCAN+rVV10 is usually too narrow, unless the bands are inverted, so it needn't be nearer the real one than the gap without.", "r²SCAN+rVV10 can choose the wrong magnetic order, or give one to a crystal that really has none."], "caution": "The crystal's structure or ground state is in some doubt; see the notes after the results.", "structure": {"cell": {"a": 8.287, "c": 22.776}, "sites": [["Rb", "3a", 0, 0, 0], ["Rb", "9e", 0.5, 0, 0], ["Y", "3b", 0, 0, 0.5], ["Np", "9d", 0.5, 0, 0.5], ["S", "6c", 0, 0, 0.2322], ["S", "18h", 0.1637, 0.8363, 0.5652]], "relaxed_in": "r²SCAN+rVV10", "starting_structure": "a calculated one from the Alexandria database"}, "values": {"mean_charges_e": {"Rb": 0.8, "Y": 2.03, "Np": 1.88, "S": -1.36}, "mean_basin_volumes_Å3": {"Rb": 27.6, "Y": 14.9, "Np": 21.4, "S": 32.7}}, "ground_state": {"method": "r²SCAN+rVV10", "program": "our DFT code", "energy_above_hull_meV_per_atom": 0, "magnetic_order": "ferromagnetic", "kind_of_order_is_decided_in_this_method": false}, "notes_on_the_results": {"notes": ["The remaining notes are on the crystal's structure and ground state.", "The magnetic order is undecided, since the lowest states are too close to rank with confidence.", "The gap depends on the order: in r²SCAN+rVV10 and on the same k-points, another state, with opposed spins and no net moment, has a gap that is 0.14 eV wider."]}, "run_times": {"this_property": ["Our DFT code, r²SCAN+rVV10 single point with Bader charges (16 atoms, 98 k-points, spin-polarised): 85 s on 16 vCPUs (Intel Xeon)."]}}